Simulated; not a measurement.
{"material": "amorphous Si₀.₇Y₀.₃O₁.₁₃N₀.₄₈ on GaN", "family": "amorphous insulators on GaN and silicon carbide", "design": {"channel": "GaN", "host": "Si", "guest": "Y", "share": 0.3, "nitrogen": 0.3}, "what": "one periodic stack of amorphous Si₀.₇Y₀.₃O₁.₁₃N₀.₄₈ and GaN(0001), with two interfaces", "formula": "Ga120Y14H18N146O57Si33", "method": "Quenched from the melt with the learned potential PET-MAD, and partly relaxed in r²SCAN with the channel's inner planes held. The barriers use this stack's line-up, HSE06 edges for the channel, and dielectric-dependent PBE0 edges for the vibrating glass. The channel is two mirrored halves, whose backs are capped with hydrogen and face each other across a gap.", "check_against_measurements": {"summary": "Barriers for holes were compared with 18 photoemission values from three groups, mostly of simple oxides on GaN. A change of insulator within one group's values was 0.63 eV off, against 1.03 eV for predicting no change, but among the metal oxides alone it was hardly better than predicting no change. Barriers for electrons failed the same check (1.6 eV off, no better than no change), and oxynitrides, the interface's own dipole and the other properties are unchecked.", "properties": {"barrier for holes": {"bar": "missed, with an error in a change of 0.63 eV, where 0.5 was allowed and predicting no change gives 1.03", "least_change_taken_as_resolved": "0.65 eV"}}, "failed": {"barrier for electrons": "an error in a change of 1.63 eV, against a bar of 0.50 and 1.60 for predicting no change"}}, "known_limit": "Against 12 measured cases on GaN and SiC, ten of this method's conduction edges were within about 0.8 eV, as often high as low. MgO's was about 3 eV too low, and that of an oxide of Al and Ti 1.5 eV too high. So a change in the barrier for electrons between insulators was no better than predicting none.", "caveats": ["By our own rule, a cell is partly crystallised if its cations' strongest Bragg peak is over half a perfect crystal's. Glassy ones have 0.15 to 0.4 of it, and some lie between.", "The hybrid's gaps of these glasses can miss those of real films by about 2 eV either way. Silica's is 9.9 eV against a measured 8.9 (Afanas'ev and Stesmans, 2000), and MgO's barriers on GaN are 2.3 eV for holes and 0.1 for electrons, against a measured 1.2 and 2.8 (Supardan and colleagues, 2019)."], "against_photoemission": "This very pair wasn't compared. In the check's SiO₂ on GaN, the barrier for holes is within 0.1 eV of the median of 2 series of measurements (whose values span 1.2 eV). Nitrogen moves the valence edge, and this design may miss by another amount.", "quench_ps": 13.8, "partly_crystallised": false, "strongest_bragg_peak_of_the_cations": 0.16, "barriers_ev": {"electrons": 2.58, "holes": 0.519}, "r2scan_gap_at_one_k_point_ev": 1.092, "largest_force_left_ev_angstrom": 0.074, "structure_from_learned_potential": {"lattice_angstrom": [[9.567, 5.524, 0.0], [-9.567, 5.524, 0.0], [0.0, 0.0, 46.39]], "sites_fractional": [["Ga", 0.0052, 0.4996, 0.6049], ["Ga", 0.1664, 0.8361, 0.6039], ["Ga", 0.0014, 0.0009, 0.6032], ["Ga", 0.1577, 0.3271, 0.6046], ["Ga", 0.3393, 0.6749, 0.6022], ["Ga", 0.3332, 0.1658, 0.6042], ["Ga", 0.4898, 0.4963, 0.6043], ["Ga", 0.6744, 0.8302, 0.6079], ["Ga", 0.5037, 0.0067, 0.6025], ["Ga", 0.6721, 0.3399, 0.6041], ["Ga", 0.839, 0.6642, 0.605], ["Ga", 0.8289, 0.1632, 0.6046], ["N", 0.1698, 0.6715, 0.5912], ["N", 0.3336, 0.0011, 0.5902], ["N", 0.1688, 0.168, 0.5904], ["N", 0.3256, 0.4986, 0.5907], ["N", 0.5119, 0.8409, 0.5912], ["N", 0.4997, 0.3343, 0.5922], ["N", 0.6649, 0.6603, 0.593], ["N", 0.8331, 0.9961, 0.5914], ["N", 0.6676, 0.1728, 0.5893], ["N", 0.8394, 0.5006, 0.5901], ["N", 0.9984, 0.8328, 0.5904], ["N", 0.9949, 0.3295, 0.5902], ["Ga", 0.1665, 0.6671, 0.5487], ["Ga", 0.3332, 0.0001, 0.5483], ["Ga", 0.167, 0.1671, 0.5484], ["Ga", 0.3317, 0.4991, 0.5485], ["Ga", 0.503, 0.8351, 0.5488], ["Ga", 0.5002, 0.3332, 0.549], ["Ga", 0.6668, 0.6664, 0.5495], ["Ga", 0.8327, 0.9993, 0.549], ["Ga", 0.6675, 0.1679, 0.5481], ["Ga", 0.8343, 0.4998, 0.5485], ["Ga", 0.9996, 0.8331, 0.5485], ["Ga", 0.999, 0.3328, 0.5486], ["N", 0.0, 0.5, 0.535], ["N", 0.1667, 0.8333, 0.535], ["N", 0.0, 0.0, 0.535], ["N", 0.1667, 0.3333, 0.535], ["N", 0.3333, 0.6667, 0.535], ["N", 0.3333, 0.1667, 0.535], ["N", 0.5, 0.5, 0.535], ["N", 0.6667, 0.8333, 0.535], ["N", 0.5, 0.0, 0.535], ["N", 0.6667, 0.3333, 0.535], ["N", 0.8333, 0.6667, 0.535], ["N", 0.8333, 0.1667, 0.535], ["Ga", 0.0, 0.5, 0.4928], ["Ga", 0.1667, 0.8333, 0.4928], ["Ga", 0.0, 0.0, 0.4928], ["Ga", 0.1667, 0.3333, 0.4928], ["Ga", 0.3333, 0.6667, 0.4928], ["Ga", 0.3333, 0.1667, 0.4928], ["Ga", 0.5, 0.5, 0.4928], ["Ga", 0.6667, 0.8333, 0.4928], ["Ga", 0.5, 0.0, 0.4928], ["Ga", 0.6667, 0.3333, 0.4928], ["Ga", 0.8333, 0.6667, 0.4928], ["Ga", 0.8333, 0.1667, 0.4928], ["N", 0.1667, 0.6667, 0.479], ["N", 0.3333, 1.0, 0.479], ["N", 0.1667, 0.1667, 0.479], ["N", 0.3333, 0.5, 0.479], ["N", 0.5, 0.8333, 0.479], ["N", 0.5, 0.3333, 0.479], ["N", 0.6667, 0.6667, 0.479], ["N", 0.8333, 1.0, 0.479], ["N", 0.6667, 0.1667, 0.479], ["N", 0.8333, 0.5, 0.479], ["N", 0.0, 0.8333, 0.479], ["N", 1.0, 0.3333, 0.479], ["Ga", 0.1667, 0.6667, 0.4369], ["Ga", 0.3333, 1.0, 0.4369], ["Ga", 0.1667, 0.1667, 0.4369], ["Ga", 0.3333, 0.5, 0.4369], ["Ga", 0.5, 0.8333, 0.4369], ["Ga", 0.5, 0.3333, 0.4369], ["Ga", 0.6667, 0.6667, 0.4369], ["Ga", 0.8333, 1.0, 0.4369], ["Ga", 0.6667, 0.1667, 0.4369], ["Ga", 0.8333, 0.5, 0.4369], ["Ga", 0.0, 0.8333, 0.4369], ["Ga", 1.0, 0.3333, 0.4369], ["N", 0.0, 0.5, 0.4231], ["N", 0.1667, 0.8333, 0.4231], ["N", 0.0, 0.0, 0.4231], ["N", 0.1667, 0.3333, 0.4231], ["N", 0.3333, 0.6667, 0.4231], ["N", 0.3333, 0.1667, 0.4231], ["N", 0.5, 0.5, 0.4231], ["N", 0.6667, 0.8333, 0.4231], ["N", 0.5, 0.0, 0.4231], ["N", 0.6667, 0.3333, 0.4231], ["N", 0.8333, 0.6667, 0.4231], ["N", 0.8333, 0.1667, 0.4231], ["Ga", 0.0, 0.5, 0.3809], ["Ga", 0.1667, 0.8333, 0.3809], ["Ga", 0.0, 0.0, 0.3809], ["Ga", 0.1667, 0.3333, 0.3809], ["Ga", 0.3333, 0.6667, 0.3809], ["Ga", 0.3333, 0.1667, 0.3809], ["Ga", 0.5, 0.5, 0.3809], ["Ga", 0.6667, 0.8333, 0.3809], ["Ga", 0.5, 0.0, 0.3809], ["Ga", 0.6667, 0.3333, 0.3809], ["Ga", 0.8333, 0.6667, 0.3809], ["Ga", 0.8333, 0.1667, 0.3809], ["N", 0.1667, 0.6667, 0.3671], ["N", 0.3333, 1.0, 0.3671], ["N", 0.1667, 0.1667, 0.3671], ["N", 0.3333, 0.5, 0.3671], ["N", 0.5, 0.8333, 0.3671], ["N", 0.5, 0.3333, 0.3671], ["N", 0.6667, 0.6667, 0.3671], ["N", 0.8333, 1.0, 0.3671], ["N", 0.6667, 0.1667, 0.3671], ["N", 0.8333, 0.5, 0.3671], ["N", 0.0, 0.8333, 0.3671], ["N", 1.0, 0.3333, 0.3671], ["H", 0.3333, 1.0, 0.3451], ["H", 0.1667, 0.1667, 0.3451], ["H", 0.3333, 0.5, 0.3451], ["H", 0.5, 0.8333, 0.3451], ["H", 0.6667, 0.6667, 0.3451], ["H", 0.6667, 0.1667, 0.3451], ["H", 0.8333, 0.5, 0.3451], ["H", 0.0, 0.8333, 0.3451], ["H", 1.0, 0.3333, 0.3451], ["Ga", 0.0101, 0.4962, 0.0005], ["Ga", 0.1662, 0.8313, 0.0037], ["Ga", 0.0077, 0.0017, 0.997], ["Ga", 0.1738, 0.3298, 0.9999], ["Ga", 0.3358, 0.6652, 0.9989], ["Ga", 0.3371, 0.1654, 0.0013], ["Ga", 0.5028, 0.5052, 0.9978], ["Ga", 0.673, 0.8299, 0.0039], ["Ga", 0.5043, 0.001, 0.0014], ["Ga", 0.6648, 0.3269, 0.0002], ["Ga", 0.8375, 0.6567, 0.0012], ["Ga", 0.8384, 0.1732, 0.999], ["N", 0.1715, 0.6658, 0.0149], ["N", 0.3351, 0.9994, 0.0154], ["N", 0.1694, 0.1609, 0.0147], ["N", 0.3371, 0.5023, 0.013], ["N", 0.5057, 0.832, 0.0134], ["N", 0.5006, 0.3372, 0.0132], ["N", 0.6736, 0.6643, 0.0142], ["N", 0.8382, 0.002, 0.0114], ["N", 0.6688, 0.1645, 0.0146], ["N", 0.8367, 0.4892, 0.0146], ["N", 0.9976, 0.8311, 0.0133], ["N", 0.0082, 0.3292, 0.0146], ["Ga", 0.1672, 0.6656, 0.0564], ["Ga", 0.3336, 0.0006, 0.0569], ["Ga", 0.1668, 0.1658, 0.0561], ["Ga", 0.3337, 0.5003, 0.0553], ["Ga", 0.4996, 0.8329, 0.0562], ["Ga", 0.5, 0.3344, 0.0557], ["Ga", 0.6672, 0.6651, 0.0565], ["Ga", 0.8355, 0.0019, 0.0554], ["Ga", 0.6674, 0.1669, 0.0562], ["Ga", 0.8339, 0.4978, 0.0562], ["Ga", 0.9991, 0.8337, 0.0558], ["Ga", 0.0014, 0.3329, 0.0561], ["N", 0.0, 0.5, 0.0698], ["N", 0.1667, 0.8333, 0.0698], ["N", 0.0, 0.0, 0.0698], ["N", 0.1667, 0.3333, 0.0698], ["N", 0.3333, 0.6667, 0.0698], ["N", 0.3333, 0.1667, 0.0698], ["N", 0.5, 0.5, 0.0698], ["N", 0.6667, 0.8333, 0.0698], ["N", 0.5, 0.0, 0.0698], ["N", 0.6667, 0.3333, 0.0698], ["N", 0.8333, 0.6667, 0.0698], ["N", 0.8333, 0.1667, 0.0698], ["Ga", 0.0, 0.5, 0.112], ["Ga", 0.1667, 0.8333, 0.112], ["Ga", 0.0, 0.0, 0.112], ["Ga", 0.1667, 0.3333, 0.112], ["Ga", 0.3333, 0.6667, 0.112], ["Ga", 0.3333, 0.1667, 0.112], ["Ga", 0.5, 0.5, 0.112], ["Ga", 0.6667, 0.8333, 0.112], ["Ga", 0.5, 0.0, 0.112], ["Ga", 0.6667, 0.3333, 0.112], ["Ga", 0.8333, 0.6667, 0.112], ["Ga", 0.8333, 0.1667, 0.112], ["N", 0.1667, 0.6667, 0.1258], ["N", 0.3333, 1.0, 0.1258], ["N", 0.1667, 0.1667, 0.1258], ["N", 0.3333, 0.5, 0.1258], ["N", 0.5, 0.8333, 0.1258], ["N", 0.5, 0.3333, 0.1258], ["N", 0.6667, 0.6667, 0.1258], ["N", 0.8333, 1.0, 0.1258], ["N", 0.6667, 0.1667, 0.1258], ["N", 0.8333, 0.5, 0.1258], ["N", 0.0, 0.8333, 0.1258], ["N", 1.0, 0.3333, 0.1258], ["Ga", 0.1667, 0.6667, 0.168], ["Ga", 0.3333, 1.0, 0.168], ["Ga", 0.1667, 0.1667, 0.168], ["Ga", 0.3333, 0.5, 0.168], ["Ga", 0.5, 0.8333, 0.168], ["Ga", 0.5, 0.3333, 0.168], ["Ga", 0.6667, 0.6667, 0.168], ["Ga", 0.8333, 1.0, 0.168], ["Ga", 0.6667, 0.1667, 0.168], ["Ga", 0.8333, 0.5, 0.168], ["Ga", 0.0, 0.8333, 0.168], ["Ga", 1.0, 0.3333, 0.168], ["N", 0.0, 0.5, 0.1818], ["N", 0.1667, 0.8333, 0.1818], ["N", 0.0, 0.0, 0.1818], ["N", 0.1667, 0.3333, 0.1818], ["N", 0.3333, 0.6667, 0.1818], ["N", 0.3333, 0.1667, 0.1818], ["N", 0.5, 0.5, 0.1818], ["N", 0.6667, 0.8333, 0.1818], ["N", 0.5, 0.0, 0.1818], ["N", 0.6667, 0.3333, 0.1818], ["N", 0.8333, 0.6667, 0.1818], ["N", 0.8333, 0.1667, 0.1818], ["Ga", 0.0, 0.5, 0.2239], ["Ga", 0.1667, 0.8333, 0.2239], ["Ga", 0.0, 0.0, 0.2239], ["Ga", 0.1667, 0.3333, 0.2239], ["Ga", 0.3333, 0.6667, 0.2239], ["Ga", 0.3333, 0.1667, 0.2239], ["Ga", 0.5, 0.5, 0.2239], ["Ga", 0.6667, 0.8333, 0.2239], ["Ga", 0.5, 0.0, 0.2239], ["Ga", 0.6667, 0.3333, 0.2239], ["Ga", 0.8333, 0.6667, 0.2239], ["Ga", 0.8333, 0.1667, 0.2239], ["N", 0.1667, 0.6667, 0.2377], ["N", 0.3333, 1.0, 0.2377], ["N", 0.1667, 0.1667, 0.2377], ["N", 0.3333, 0.5, 0.2377], ["N", 0.5, 0.8333, 0.2377], ["N", 0.5, 0.3333, 0.2377], ["N", 0.6667, 0.6667, 0.2377], ["N", 0.8333, 1.0, 0.2377], ["N", 0.6667, 0.1667, 0.2377], ["N", 0.8333, 0.5, 0.2377], ["N", 0.0, 0.8333, 0.2377], ["N", 1.0, 0.3333, 0.2377], ["H", 0.3333, 1.0, 0.2597], ["H", 0.1667, 0.1667, 0.2597], ["H", 0.3333, 0.5, 0.2597], ["H", 0.5, 0.8333, 0.2597], ["H", 0.6667, 0.6667, 0.2597], ["H", 0.6667, 0.1667, 0.2597], ["H", 0.8333, 0.5, 0.2597], ["H", 0.0, 0.8333, 0.2597], ["H", 1.0, 0.3333, 0.2597], ["N", 0.793, 0.8015, 0.8563], ["O", 0.2746, 0.9988, 0.8807], ["O", 0.8993, 0.6375, 0.8787], ["Si", 0.6274, 0.2027, 0.7205], ["Y", 0.3839, 0.6776, 0.8949], ["Si", 0.388, 0.9657, 0.8953], ["Si", 0.6474, 0.1942, 0.8806], ["O", 0.176, 0.8157, 0.9638], ["N", 0.5607, 0.6758, 0.7953], ["O", 0.8795, 0.6378, 0.6428], ["Y", 0.7959, 0.5996, 0.7297], ["Si", 0.9125, 0.1676, 0.8972], ["N", 0.316, 0.8075, 0.6958], ["Si", 0.222, 0.9785, 0.8478], ["N", 0.5414, 0.7542, 0.7397], ["O", 0.2428, 0.5075, 0.6775], ["O", 0.8684, 0.7272, 0.7759], ["Si", 0.1627, 0.0095, 0.656], ["Si", 0.4793, 0.7163, 0.8204], ["N", 0.3257, 0.501, 0.7563], ["N", 0.7741, 0.7658, 0.7075], ["O", 0.8868, 0.451, 0.7815], ["N", 0.0804, 0.5144, 0.7328], ["N", 0.5177, 0.1255, 0.9088], ["N", 0.9756, 0.8553, 0.9078], ["Si", 0.2441, 0.8418, 0.7959], ["O", 0.6819, 0.5379, 0.9238], ["O", 0.5329, 0.5869, 0.9617], ["O", 0.2366, 0.4841, 0.8688], ["O", 0.755, 0.1801, 0.7907], ["O", 0.025, 0.0126, 0.6433], ["O", 0.0556, 0.8669, 0.8485], ["Si", 0.7127, 0.8558, 0.7278], ["N", 0.5592, 0.312, 0.719], ["Si", 0.7547, 0.3016, 0.7714], ["Si", 0.0853, 0.4051, 0.6633], ["N", 0.0471, 0.0288, 0.9568], ["O", 0.6286, 0.5304, 0.8624], ["Y", 0.1569, 0.1465, 0.7953], ["Y", 0.3031, 0.6885, 0.733], ["N", 0.8702, 0.4456, 0.925], ["N", 0.8834, 0.519, 0.6939], ["Si", 0.6383, 0.6811, 0.8707], ["Si", 0.9618, 0.5353, 0.8118], ["O", 0.4, 0.7051, 0.6406], ["Si", 0.5229, 0.3451, 0.7523], ["N", 0.625, 0.3106, 0.9596], ["O", 0.8659, 0.0282, 0.916], ["O", 0.0097, 0.3056, 0.9172], ["Si", 0.2037, 0.1752, 0.946], ["Y", 0.9095, 0.0929, 0.6747], ["Si", 0.3306, 0.8462, 0.9532], ["O", 0.9463, 0.0582, 0.8098], ["N", 0.6864, 0.3423, 0.6465], ["O", 0.0628, 0.4897, 0.9625], ["O", 0.0509, 0.5063, 0.6435], ["Y", 0.0119, 0.6868, 0.9281], ["N", 0.0282, 0.4373, 0.8251], ["N", 0.47, 0.0029, 0.9614], ["O", 0.717, 0.8053, 0.6481], ["Y", 0.1063, 0.761, 0.6884], ["Y", 0.0908, 0.4176, 0.7713], ["O", 0.3583, 0.2724, 0.762], ["O", 0.5135, 0.0504, 0.6417], ["Si", 0.9386, 0.4131, 0.7127], ["N", 0.9688, 0.312, 0.6891], ["N", 0.3172, 0.927, 0.8268], ["O", 0.5625, 0.1245, 0.8495], ["Y", 0.7966, 0.8341, 0.8047], ["O", 0.5469, 0.0714, 0.7413], ["Si", 0.93, 0.8045, 0.8734], ["O", 0.1675, 0.8732, 0.6429], ["Y", 0.5117, 0.8948, 0.6766], ["Si", 0.944, 0.3629, 0.942], ["Si", 0.7641, 0.5093, 0.862], ["O", 0.032, 0.7447, 0.7361], ["O", 0.1169, 0.2419, 0.7554], ["O", 0.3467, 0.8291, 0.7732], ["O", 0.7199, 0.9689, 0.7036], ["O", 0.3065, 0.3267, 0.709], ["O", 0.143, 0.9817, 0.6896], ["Si", 0.3879, 0.5793, 0.6604], ["Si", 0.1925, 0.4761, 0.8348], ["O", 0.2289, 0.312, 0.9636], ["Y", 0.4446, 0.3213, 0.6782], ["O", 0.2444, 0.1277, 0.8372], ["O", 0.2028, 0.3435, 0.8211], ["O", 0.3068, 0.1534, 0.6455], ["O", 0.3539, 0.7162, 0.9598], ["Si", 0.2736, 0.3396, 0.7419], ["N", 0.7791, 0.1628, 0.8793], ["N", 0.0826, 0.6895, 0.7958], ["O", 0.5035, 0.6721, 0.8531], ["O", 0.6265, 0.1462, 0.6879], ["O", 0.3055, 0.6254, 0.8192], ["O", 0.8312, 0.526, 0.8297], ["O", 0.6637, 0.5436, 0.6741], ["O", 0.2943, 0.8325, 0.9182], ["Si", 0.668, 0.1804, 0.6536], ["O", 0.5154, 0.6636, 0.6834], ["O", 0.3432, 0.1529, 0.9572], ["O", 0.1062, 0.2937, 0.6435], ["N", 0.793, 0.3032, 0.7353], ["O", 0.8441, 0.2269, 0.9618], ["O", 0.7768, 0.8046, 0.9489], ["O", 0.7039, 0.3579, 0.8752], ["Si", 0.642, 0.655, 0.9353], ["O", 0.7847, 0.9306, 0.7587], ["Si", 0.4774, 0.9562, 0.8416], ["Si", 0.7903, 0.5035, 0.6636], ["Si", 0.028, 0.7702, 0.77], ["Y", 0.5927, 0.954, 0.7711], ["O", 0.5792, 0.518, 0.7521], ["Si", 0.4996, 0.1562, 0.9453], ["Y", 0.8703, 0.1801, 0.8336], ["O", 0.0114, 0.1766, 0.8695], ["O", 0.4255, 0.4704, 0.6441], ["Y", 0.2315, 0.2714, 0.8702], ["O", 0.6152, 0.3174, 0.7762], ["O", 0.8486, 0.6019, 0.9636], ["N", 0.4382, 0.8775, 0.874], ["O", 0.2285, 0.2051, 0.9123], ["Si", 0.6806, 0.7043, 0.6766], ["Si", 0.746, 0.4579, 0.9426], ["N", 0.5571, 0.896, 0.8196], ["Si", 0.9194, 0.9323, 0.9315], ["Si", 0.5011, 0.6136, 0.7618], ["N", 0.5818, 0.6881, 0.9046], ["N", 0.7812, 0.129, 0.6436], ["O", 0.1598, 0.9272, 0.781]]}, "structure_after_r2scan": {"lattice_angstrom": [[9.567, 5.524, 0.0], [-9.567, 5.524, 0.0], [0.0, 0.0, 46.39]], "sites_fractional": [["Ga", 0.0019, 0.4993, 0.605], ["Ga", 0.163, 0.8361, 0.6043], ["Ga", 0.9975, 0.0007, 0.6033], ["Ga", 0.1542, 0.3267, 0.6051], ["Ga", 0.3358, 0.6744, 0.6024], ["Ga", 0.3299, 0.1657, 0.6046], ["Ga", 0.4864, 0.4968, 0.6048], ["Ga", 0.6708, 0.8303, 0.6084], ["Ga", 0.5004, 0.0061, 0.6029], ["Ga", 0.6692, 0.3401, 0.6044], ["Ga", 0.8354, 0.6642, 0.6051], ["Ga", 0.8247, 0.163, 0.6053], ["N", 0.1668, 0.6717, 0.5912], ["N", 0.3304, 0.001, 0.5903], ["N", 0.1657, 0.168, 0.5905], ["N", 0.3226, 0.4986, 0.5907], ["N", 0.5087, 0.8404, 0.5913], ["N", 0.4964, 0.3347, 0.5923], ["N", 0.6619, 0.6605, 0.5929], ["N", 0.8296, 0.9964, 0.5915], ["N", 0.6641, 0.1727, 0.5894], ["N", 0.8368, 0.5009, 0.5902], ["N", 0.9953, 0.8327, 0.5904], ["N", 0.9921, 0.3293, 0.5902], ["Ga", 0.1661, 0.6673, 0.5489], ["Ga", 0.3329, 0.0002, 0.5486], ["Ga", 0.1667, 0.1673, 0.5487], ["Ga", 0.3312, 0.499, 0.5487], ["Ga", 0.5029, 0.8353, 0.549], ["Ga", 0.4997, 0.3333, 0.5493], ["Ga", 0.6663, 0.6663, 0.5498], ["Ga", 0.8323, 0.9994, 0.5493], ["Ga", 0.6672, 0.168, 0.5484], ["Ga", 0.8341, 0.4998, 0.5487], ["Ga", 0.9992, 0.833, 0.5487], ["Ga", 0.9986, 0.3327, 0.5489], ["N", 0.0, 0.5, 0.535], ["N", 0.1667, 0.8333, 0.535], ["N", 0.0, 0.0, 0.535], ["N", 0.1667, 0.3333, 0.535], ["N", 0.3333, 0.6667, 0.535], ["N", 0.3333, 0.1667, 0.535], ["N", 0.5, 0.5, 0.535], ["N", 0.6667, 0.8333, 0.535], ["N", 0.5, 0.0, 0.535], ["N", 0.6667, 0.3333, 0.535], ["N", 0.8333, 0.6667, 0.535], ["N", 0.8333, 0.1667, 0.535], ["Ga", 0.0, 0.5, 0.4928], ["Ga", 0.1667, 0.8333, 0.4928], ["Ga", 0.0, 0.0, 0.4928], ["Ga", 0.1667, 0.3333, 0.4928], ["Ga", 0.3333, 0.6667, 0.4928], ["Ga", 0.3333, 0.1667, 0.4928], ["Ga", 0.5, 0.5, 0.4928], ["Ga", 0.6667, 0.8333, 0.4928], ["Ga", 0.5, 0.0, 0.4928], ["Ga", 0.6667, 0.3333, 0.4928], ["Ga", 0.8333, 0.6667, 0.4928], ["Ga", 0.8333, 0.1667, 0.4928], ["N", 0.1667, 0.6667, 0.479], ["N", 0.3333, 1.0, 0.479], ["N", 0.1667, 0.1667, 0.479], ["N", 0.3333, 0.5, 0.479], ["N", 0.5, 0.8333, 0.479], ["N", 0.5, 0.3333, 0.479], ["N", 0.6667, 0.6667, 0.479], ["N", 0.8333, 1.0, 0.479], ["N", 0.6667, 0.1667, 0.479], ["N", 0.8333, 0.5, 0.479], ["N", 0.0, 0.8333, 0.479], ["N", 1.0, 0.3333, 0.479], ["Ga", 0.1667, 0.6667, 0.4369], ["Ga", 0.3333, 1.0, 0.4369], ["Ga", 0.1667, 0.1667, 0.4369], ["Ga", 0.3333, 0.5, 0.4369], ["Ga", 0.5, 0.8333, 0.4369], ["Ga", 0.5, 0.3333, 0.4369], ["Ga", 0.6667, 0.6667, 0.4369], ["Ga", 0.8333, 1.0, 0.4369], ["Ga", 0.6667, 0.1667, 0.4369], ["Ga", 0.8333, 0.5, 0.4369], ["Ga", 0.0, 0.8333, 0.4369], ["Ga", 1.0, 0.3333, 0.4369], ["N", 0.0, 0.5, 0.4231], ["N", 0.1667, 0.8333, 0.4231], ["N", 0.0, 0.0, 0.4231], ["N", 0.1667, 0.3333, 0.4231], ["N", 0.3333, 0.6667, 0.4231], ["N", 0.3333, 0.1667, 0.4231], ["N", 0.5, 0.5, 0.4231], ["N", 0.6667, 0.8333, 0.4231], ["N", 0.5, 0.0, 0.4231], ["N", 0.6667, 0.3333, 0.4231], ["N", 0.8333, 0.6667, 0.4231], ["N", 0.8333, 0.1667, 0.4231], ["Ga", 0.0, 0.5, 0.3809], ["Ga", 0.1667, 0.8333, 0.3809], ["Ga", 0.0, 0.0, 0.3809], ["Ga", 0.1667, 0.3333, 0.3809], ["Ga", 0.3333, 0.6667, 0.3809], ["Ga", 0.3333, 0.1667, 0.3809], ["Ga", 0.5, 0.5, 0.3809], ["Ga", 0.6667, 0.8333, 0.3809], ["Ga", 0.5, 0.0, 0.3809], ["Ga", 0.6667, 0.3333, 0.3809], ["Ga", 0.8333, 0.6667, 0.3809], ["Ga", 0.8333, 0.1667, 0.3809], ["N", 0.1667, 0.6667, 0.3671], ["N", 0.3333, 1.0, 0.3671], ["N", 0.1667, 0.1667, 0.3671], ["N", 0.3333, 0.5, 0.3671], ["N", 0.5, 0.8333, 0.3671], ["N", 0.5, 0.3333, 0.3671], ["N", 0.6667, 0.6667, 0.3671], ["N", 0.8333, 1.0, 0.3671], ["N", 0.6667, 0.1667, 0.3671], ["N", 0.8333, 0.5, 0.3671], ["N", 0.0, 0.8333, 0.3671], ["N", 1.0, 0.3333, 0.3671], ["H", 0.3333, 1.0, 0.3451], ["H", 0.1667, 0.1667, 0.3451], ["H", 0.3333, 0.5, 0.3451], ["H", 0.5, 0.8333, 0.3451], ["H", 0.6667, 0.6667, 0.3451], ["H", 0.6667, 0.1667, 0.3451], ["H", 0.8333, 0.5, 0.3451], ["H", 0.0, 0.8333, 0.3451], ["H", 1.0, 0.3333, 0.3451], ["Ga", 0.0098, 0.4982, 0.0002], ["Ga", 0.165, 0.8324, 0.004], ["Ga", 0.0062, 0.0034, 0.9972], ["Ga", 0.1728, 0.3316, 1.0], ["Ga", 0.3358, 0.6674, 0.9988], ["Ga", 0.3355, 0.1664, 0.0011], ["Ga", 0.5013, 0.5064, 0.998], ["Ga", 0.6732, 0.8305, 0.002], ["Ga", 0.5033, 0.0023, 0.0009], ["Ga", 0.664, 0.3288, 0.9997], ["Ga", 0.8365, 0.6582, 0.0013], ["Ga", 0.8374, 0.1758, 0.9988], ["N", 0.171, 0.667, 0.015], ["N", 0.3343, 0.0007, 0.0154], ["N", 0.169, 0.1628, 0.0147], ["N", 0.3362, 0.5039, 0.0132], ["N", 0.5066, 0.834, 0.013], ["N", 0.4994, 0.3381, 0.0132], ["N", 0.673, 0.6656, 0.0142], ["N", 0.8368, 0.0036, 0.0112], ["N", 0.6675, 0.1661, 0.0144], ["N", 0.8364, 0.4906, 0.0143], ["N", 0.9967, 0.8325, 0.0136], ["N", 0.0076, 0.3312, 0.0145], ["Ga", 0.1671, 0.6657, 0.0564], ["Ga", 0.3337, 0.0009, 0.0568], ["Ga", 0.1669, 0.1661, 0.056], ["Ga", 0.3336, 0.5006, 0.0554], ["Ga", 0.5003, 0.8333, 0.0558], ["Ga", 0.4998, 0.3345, 0.0555], ["Ga", 0.6671, 0.6658, 0.0562], ["Ga", 0.8347, 0.0017, 0.055], ["Ga", 0.6671, 0.167, 0.056], ["Ga", 0.8338, 0.4978, 0.056], ["Ga", 0.9989, 0.8339, 0.0559], ["Ga", 0.0013, 0.3331, 0.0559], ["N", 0.0, 0.5, 0.0698], ["N", 0.1667, 0.8333, 0.0698], ["N", 0.0, 0.0, 0.0698], ["N", 0.1667, 0.3333, 0.0698], ["N", 0.3333, 0.6667, 0.0698], ["N", 0.3333, 0.1667, 0.0698], ["N", 0.5, 0.5, 0.0698], ["N", 0.6667, 0.8333, 0.0698], ["N", 0.5, 0.0, 0.0698], ["N", 0.6667, 0.3333, 0.0698], ["N", 0.8333, 0.6667, 0.0698], ["N", 0.8333, 0.1667, 0.0698], ["Ga", 0.0, 0.5, 0.112], ["Ga", 0.1667, 0.8333, 0.112], ["Ga", 0.0, 0.0, 0.112], ["Ga", 0.1667, 0.3333, 0.112], ["Ga", 0.3333, 0.6667, 0.112], ["Ga", 0.3333, 0.1667, 0.112], ["Ga", 0.5, 0.5, 0.112], ["Ga", 0.6667, 0.8333, 0.112], ["Ga", 0.5, 0.0, 0.112], ["Ga", 0.6667, 0.3333, 0.112], ["Ga", 0.8333, 0.6667, 0.112], ["Ga", 0.8333, 0.1667, 0.112], ["N", 0.1667, 0.6667, 0.1258], ["N", 0.3333, 1.0, 0.1258], ["N", 0.1667, 0.1667, 0.1258], ["N", 0.3333, 0.5, 0.1258], ["N", 0.5, 0.8333, 0.1258], ["N", 0.5, 0.3333, 0.1258], ["N", 0.6667, 0.6667, 0.1258], ["N", 0.8333, 1.0, 0.1258], ["N", 0.6667, 0.1667, 0.1258], ["N", 0.8333, 0.5, 0.1258], ["N", 0.0, 0.8333, 0.1258], ["N", 1.0, 0.3333, 0.1258], ["Ga", 0.1667, 0.6667, 0.168], ["Ga", 0.3333, 1.0, 0.168], ["Ga", 0.1667, 0.1667, 0.168], ["Ga", 0.3333, 0.5, 0.168], ["Ga", 0.5, 0.8333, 0.168], ["Ga", 0.5, 0.3333, 0.168], ["Ga", 0.6667, 0.6667, 0.168], ["Ga", 0.8333, 1.0, 0.168], ["Ga", 0.6667, 0.1667, 0.168], ["Ga", 0.8333, 0.5, 0.168], ["Ga", 0.0, 0.8333, 0.168], ["Ga", 1.0, 0.3333, 0.168], ["N", 0.0, 0.5, 0.1818], ["N", 0.1667, 0.8333, 0.1818], ["N", 0.0, 0.0, 0.1818], ["N", 0.1667, 0.3333, 0.1818], ["N", 0.3333, 0.6667, 0.1818], ["N", 0.3333, 0.1667, 0.1818], ["N", 0.5, 0.5, 0.1818], ["N", 0.6667, 0.8333, 0.1818], ["N", 0.5, 0.0, 0.1818], ["N", 0.6667, 0.3333, 0.1818], ["N", 0.8333, 0.6667, 0.1818], ["N", 0.8333, 0.1667, 0.1818], ["Ga", 0.0, 0.5, 0.2239], ["Ga", 0.1667, 0.8333, 0.2239], ["Ga", 0.0, 0.0, 0.2239], ["Ga", 0.1667, 0.3333, 0.2239], ["Ga", 0.3333, 0.6667, 0.2239], ["Ga", 0.3333, 0.1667, 0.2239], ["Ga", 0.5, 0.5, 0.2239], ["Ga", 0.6667, 0.8333, 0.2239], ["Ga", 0.5, 0.0, 0.2239], ["Ga", 0.6667, 0.3333, 0.2239], ["Ga", 0.8333, 0.6667, 0.2239], ["Ga", 0.8333, 0.1667, 0.2239], ["N", 0.1667, 0.6667, 0.2377], ["N", 0.3333, 1.0, 0.2377], ["N", 0.1667, 0.1667, 0.2377], ["N", 0.3333, 0.5, 0.2377], ["N", 0.5, 0.8333, 0.2377], ["N", 0.5, 0.3333, 0.2377], ["N", 0.6667, 0.6667, 0.2377], ["N", 0.8333, 1.0, 0.2377], ["N", 0.6667, 0.1667, 0.2377], ["N", 0.8333, 0.5, 0.2377], ["N", 0.0, 0.8333, 0.2377], ["N", 1.0, 0.3333, 0.2377], ["H", 0.3333, 1.0, 0.2597], ["H", 0.1667, 0.1667, 0.2597], ["H", 0.3333, 0.5, 0.2597], ["H", 0.5, 0.8333, 0.2597], ["H", 0.6667, 0.6667, 0.2597], ["H", 0.6667, 0.1667, 0.2597], ["H", 0.8333, 0.5, 0.2597], ["H", 0.0, 0.8333, 0.2597], ["H", 1.0, 0.3333, 0.2597], ["N", 0.7801, 0.8061, 0.8566], ["O", 0.257, 0.9926, 0.8817], ["O", 0.8869, 0.6408, 0.8783], ["Si", 0.6163, 0.203, 0.7208], ["Y", 0.3712, 0.6788, 0.895], ["Si", 0.3762, 0.9667, 0.8955], ["Si", 0.6359, 0.1979, 0.8809], ["O", 0.1706, 0.819, 0.9641], ["N", 0.5488, 0.6808, 0.7953], ["O", 0.8686, 0.6365, 0.6429], ["Y", 0.7847, 0.5978, 0.7307], ["Si", 0.9019, 0.171, 0.8974], ["N", 0.3004, 0.8026, 0.6964], ["Si", 0.2086, 0.9805, 0.8485], ["N", 0.5267, 0.7532, 0.7393], ["O", 0.2337, 0.5044, 0.6775], ["O", 0.8545, 0.7278, 0.7762], ["Si", 0.154, 0.0105, 0.6562], ["Si", 0.4675, 0.7202, 0.8207], ["N", 0.3112, 0.4996, 0.7573], ["N", 0.7616, 0.7636, 0.7081], ["O", 0.8743, 0.454, 0.7813], ["N", 0.0661, 0.5133, 0.7335], ["N", 0.5041, 0.1277, 0.9087], ["N", 0.9603, 0.8553, 0.9082], ["Si", 0.2307, 0.844, 0.7967], ["O", 0.676, 0.544, 0.924], ["O", 0.5259, 0.5891, 0.9623], ["O", 0.2231, 0.4876, 0.8689], ["O", 0.7448, 0.1826, 0.7908], ["O", 0.0156, 0.0122, 0.6434], ["O", 0.0419, 0.8705, 0.8486], ["Si", 0.6987, 0.8539, 0.7279], ["N", 0.5482, 0.3125, 0.7194], ["Si", 0.7437, 0.3034, 0.7715], ["Si", 0.0764, 0.4039, 0.6636], ["N", 0.0401, 0.0303, 0.9569], ["O", 0.6166, 0.5343, 0.862], ["Y", 0.1466, 0.1482, 0.7961], ["Y", 0.2858, 0.6878, 0.7344], ["N", 0.8665, 0.453, 0.9248], ["N", 0.8726, 0.5189, 0.6941], ["Si", 0.6263, 0.6845, 0.8708], ["Si", 0.9488, 0.5353, 0.8119], ["O", 0.3892, 0.7041, 0.6408], ["Si", 0.5112, 0.3465, 0.7526], ["N", 0.62, 0.3151, 0.9591], ["O", 0.8569, 0.0333, 0.9168], ["O", 0.0022, 0.3095, 0.9172], ["Si", 0.1962, 0.1772, 0.9459], ["Y", 0.8997, 0.0933, 0.6755], ["Si", 0.3248, 0.849, 0.9532], ["O", 0.935, 0.0616, 0.8099], ["N", 0.6799, 0.3419, 0.6465], ["O", 0.0597, 0.4947, 0.9621], ["O", 0.0428, 0.5048, 0.6435], ["Y", 0.0077, 0.6936, 0.9274], ["N", 0.0161, 0.4371, 0.8246], ["N", 0.4645, 0.0067, 0.9611], ["O", 0.7073, 0.8016, 0.6482], ["Y", 0.0947, 0.7628, 0.6893], ["Y", 0.0711, 0.4083, 0.7713], ["O", 0.3474, 0.2727, 0.7624], ["O", 0.505, 0.0485, 0.6419], ["Si", 0.9275, 0.4134, 0.7127], ["N", 0.959, 0.3122, 0.6893], ["N", 0.3043, 0.9304, 0.8274], ["O", 0.5521, 0.1281, 0.8498], ["Y", 0.7849, 0.837, 0.8047], ["O", 0.5344, 0.0708, 0.7412], ["Si", 0.9161, 0.8073, 0.8734], ["O", 0.1582, 0.874, 0.643], ["Y", 0.4969, 0.8932, 0.6781], ["Si", 0.9391, 0.3691, 0.9418], ["Si", 0.7509, 0.5112, 0.8621], ["O", 0.0205, 0.7472, 0.7368], ["O", 0.105, 0.2389, 0.7554], ["O", 0.3335, 0.8333, 0.7738], ["O", 0.7078, 0.9672, 0.7034], ["O", 0.2962, 0.3284, 0.7096], ["O", 0.1368, 0.9871, 0.6898], ["Si", 0.3787, 0.5789, 0.6607], ["Si", 0.1812, 0.4792, 0.8345], ["O", 0.2213, 0.3145, 0.9633], ["Y", 0.4322, 0.32, 0.6792], ["O", 0.2332, 0.1313, 0.8384], ["O", 0.1936, 0.3472, 0.8213], ["O", 0.2986, 0.1539, 0.6454], ["O", 0.3499, 0.7204, 0.96], ["Si", 0.2627, 0.3401, 0.7427], ["N", 0.768, 0.1674, 0.8801], ["N", 0.0686, 0.6924, 0.7965], ["O", 0.4912, 0.6761, 0.8534], ["O", 0.6145, 0.1463, 0.6881], ["O", 0.2937, 0.6299, 0.8195], ["O", 0.8164, 0.5211, 0.83], ["O", 0.6527, 0.5417, 0.6742], ["O", 0.2841, 0.8321, 0.9185], ["Si", 0.6592, 0.1791, 0.654], ["O", 0.5055, 0.6627, 0.6835], ["O", 0.3367, 0.1563, 0.9576], ["O", 0.0977, 0.2926, 0.6437], ["N", 0.7818, 0.3027, 0.7355], ["O", 0.8395, 0.2353, 0.9622], ["O", 0.7646, 0.8103, 0.9499], ["O", 0.6888, 0.3616, 0.8765], ["Si", 0.6325, 0.6587, 0.9355], ["O", 0.7708, 0.9296, 0.7586], ["Si", 0.4656, 0.9596, 0.8419], ["Si", 0.78, 0.5029, 0.664], ["Si", 0.015, 0.7726, 0.7707], ["Y", 0.5784, 0.9536, 0.7713], ["O", 0.5661, 0.5188, 0.7524], ["Si", 0.4922, 0.1603, 0.9452], ["Y", 0.8538, 0.178, 0.8339], ["O", 0.9986, 0.177, 0.8697], ["O", 0.4173, 0.4709, 0.644], ["Y", 0.2195, 0.2756, 0.8705], ["O", 0.6039, 0.3185, 0.7762], ["O", 0.8437, 0.6077, 0.9635], ["N", 0.4276, 0.8797, 0.8743], ["O", 0.2207, 0.2059, 0.9123], ["Si", 0.6702, 0.7027, 0.677], ["Si", 0.7412, 0.4639, 0.9423], ["N", 0.5453, 0.9001, 0.8198], ["Si", 0.9091, 0.9359, 0.932], ["Si", 0.4868, 0.6143, 0.7621], ["N", 0.57, 0.6898, 0.9049], ["N", 0.7721, 0.1268, 0.6439], ["O", 0.1458, 0.9302, 0.7817]]}, "definitions": "The barrier for holes is the channel's valence edge less the insulator's, and that for electrons is the insulator's conduction edge less the channel's. By our own rule, the glass's valence edge passes over one filled level for every 20 anions, which in oxides usually puts it 0.2 to 0.7 eV under the highest, and with nitrogen can put it further. Its conduction edge passes over up to as many empty levels that are spread over fewer than ten atoms.", "run_times": ["r²SCAN and HSE06 on the channel's crystal (4 atoms): 11 s on 16 vCPUs (Intel Xeon).", "melt, quench and vibrations of the glass with PET-MAD, 6 runs (115 atoms): 2,592 to 3,062 s each on 4 vCPUs (AMD EPYC).", "r²SCAN relaxation of the glass in the DFT code, 6 runs (115 atoms): 196 to 542 s each on 16 vCPUs (Intel Xeon).", "levels of the glass in the DFT code, once with HSE06 and twice with dielectric-dependent PBE0, 6 runs (115 atoms): 278 to 469 s each on 16 vCPUs (Intel Xeon).", "melt and quench of the insulator on the channel with PET-MAD, 10 runs (298 atoms): 813 to 1,959 s each on 16 vCPUs (AMD EPYC, Intel Xeon).", "r²SCAN relaxation of the stack in the DFT code, 10 runs (388 atoms): 328 to 979 s each on 16 vCPUs (Intel Xeon)."]}